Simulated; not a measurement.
{"formula": "CaZrO3", "space_group": "Pm-3m", "property": "relaxed structure and ground state", "method": {"name": "PBE", "program": "dft", "in_general": "The crystal is relaxed with density functional theory in a plane-wave PAW code, using PBE, a GGA functional, with spin. DFT starts from a learned potential's guess (PET-MAD or PET-OMat) where that lies near the starting structure, and from the starting structure too where the guess goes far. A few collinear magnetic orders are tried wherever a moment survives, and the relaxation keeps the starting symmetry unless such an order lowers it. All this is at 0 K, for perfectly ordered crystals, without zero-point energy, spin–orbit coupling, a Hubbard U or long-range dispersion forces."}, "structure": {"cell": {"a": 4.136}, "sites": [["Ca", "1a", 0, 0, 0], ["Zr", "1b", 0.5, 0.5, 0.5], ["O", "3c", 0, 0.5, 0.5]], "relaxed_in": "PBE", "starting_structure": "a calculated one from the Materials Project", "before_relaxation": {"space_group": "Pm-3m", "cell": {"a": 4.137}, "sites": [["Ca", "1a", 0, 0, 0], ["Zr", "1b", 0.5, 0.5, 0.5], ["O", "3c", 0, 0.5, 0.5]]}}, "values": {"volume_Å3_per_atom": 14.15, "density_g_per_cm3": 4.21, "formation_energy_eV_per_atom": -3.114, "band_gap_eV": 3.31, "least_direct_gap_eV": 3.64, "magnetic_order": "none"}, "notes_on_the_results": {"notes": ["Relaxed CaZrO₃: space group Pm-3m, 5 atoms in the primitive cell, 14.15 Å³ per atom, 4.21 g/cm³", "Neighbours: Ca has 12 O at 2.92 Å [CaO₁₂ cuboctahedron]. Zr has 6 O at 2.07 Å [ZrO₆ octahedron]. O has 2 Zr at 2.07 Å (180° apart) and 4 Ca at 2.92 Å. The shortest Ca–Zr distance is 3.58 Å.", "Formation energy: −3.114 eV per atom, from fcc Ca (space group Fm-3m), hcp Zr (space group P6_3/mmc) and O₂ molecules.", "Magnetism: no moments survive from a start with parallel spins.", "Band gap (PBE): 3.31 eV, indirect, from R to Γ. The least direct gap is 3.64 eV, at Γ."], "on_the_method": {"caveats": ["At room temperature the crystal is orthorhombic, so a measurement may be of that form and not of this one."]}}, "run_times": {"this_calculation": ["The learned potential PET-MAD, first guess at the structure, which DFT may not use (5 atoms): 21 s on 4 vCPUs (AMD EPYC).", "PBE single point, 2 runs (5 atoms): 7 s (9×9×9 k-mesh) and 8 s (128 k-points, spin-polarised) on 4 vCPUs (Intel Xeon).", "PBE relaxation (5 atoms, 128 k-points, 5 steps): 8 s on 4 vCPUs (Intel Xeon).", "PBE single point with band energies, 2 runs (5 atoms, 128 k-points): 6 s (bands at 4 k-points) and 12 s (bands at 49 k-points) on 4 vCPUs (Intel Xeon).", "Together these used 4.1 vCPU-minutes."]}}